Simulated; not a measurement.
{"material": "amorphous Sb₃₄As₂₃Se₄₃", "family": "selector and phase-change alloys", "design": {"base": "Se", "second": "Sb", "second_percent": 34, "third": "As", "third_percent": 23, "fourth": null, "fourth_percent": 0}, "nominal_atomic_percent": {"As": 23.0, "Sb": 34.0, "Se": 43.0}, "method": "One cell of this glass, which learned potentials quenched from the melt and DFT then relaxed. One cell's values scatter about the glass's. The melts were cooled under a load, which was chosen to bring six trial glasses near their measured densities. So fast a quench leaves more disorder than a real glass has, and the composition may really crystallise or unmix. VASP then calculated the cells in r²SCAN+rVV10 at one k-point, without spin. A cell counts as relaxed if no force is over 0.15 eV/Å. A learned potential proposes how the ions follow a strain or a field, and directions in which it slides are pinned. That can leave one cell's modulus a fifth too high. The moduli are Voigt's averages, an upper bound. Neighbours are counted within 0.4 Å of the sum of their covalent radii but not across four-membered rings, and their means are over the atoms. The mean bond length averages each kind of bond's median. The formation energy is from the elements' crystals and molecules, whose runs had their own cutoff and k-meshes, with no correction. The electrons' responses are plain r²SCAN's. The spectrum is of independent electrons on a finer mesh, with the empty bands raised by HSE06's shift. Tauc's line is fitted where α is 100,000 to 400,000 per cm. The index is at 1550 nm, from that spectrum alone. The index leaves out the defects' absorption, below the Tauc gap or under 0.25 eV in r²SCAN. A nearly gapless cell's index can be a fifth from the others'.", "check_against_measurements": {"summary": "Against measurements on chalcogenide films and glasses, this method's mean error, and its root-mean-square error in a change, were: density 3% low and 4% (32 cases, and 1 with no value); Young's modulus 14% low and 20% (32 cases); index 7% high and 11% (18 cases); dielectric constant κ 4% high and 24% (8 cases, and 2 with no value); Tauc gap 22% low and 29% (27 cases). Over amorphous materials of all sorts, they were 1% high and 2% for 50 bond lengths, and 1% high and 13% for 53 coordination numbers. Between like materials the Tauc gap did no better than predicting no change. There were too few cases to judge dielectric constant κ. No formation energy or thermal conductivity was compared.", "properties": {"density": {"bar": "met", "least_change_taken_as_resolved": "10%"}, "Young's modulus": {"bar": "missed, with an error in a change of 20%, against a bar of 13% and 44% for predicting no change", "least_change_taken_as_resolved": "22%"}, "refractive index": {"bar": "missed, with an error in a change of 11%, against a bar of 3.5% and 22% for predicting no change", "least_change_taken_as_resolved": "13%"}, "mean bond length": {"bar": "missed, with an error in a change of 2.7% among films, against a bar of 2% and 22% for predicting no change", "least_change_taken_as_resolved": "4%"}, "mean coordination number": {"bar": "missed, with an error in a change of 13% (15% among films), against a bar of 10% and 69% for predicting no change", "least_change_taken_as_resolved": "17%"}}, "failed": {"Tauc gap, between like materials": "an error in a change of 29%, against a bar of 9% and 24% for predicting no change"}}, "atoms_in_the_cell": {"As": 23, "Sb": 35, "Se": 44}, "density_g_per_cm3": 5.187, "youngs_modulus_gpa": 21.031, "mean_coordination": 2.667, "mean_bond_length_angstrom": 2.627, "formation_energy_ev_per_atom": -0.063, "bulk_modulus_gpa": 18.524, "shear_modulus_gpa": 8.022, "failures": [], "structure_from_the_learned_potential": {"cubic_cell_side_angstrom": 14.411, "positions_angstrom": {"As": [[12.5, 6.213, 10.462], [1.115, 4.553, 5.59], [11.899, 3.531, 5.083], [14.206, 6.832, 12.133], [4.657, 12.521, 10.189], [13.967, 3.928, 3.772], [12.916, 8.661, 0.842], [7.57, 13.413, 5.566], [8.619, 2.952, 6.865], [4.494, 11.083, 4.894], [7.003, 2.505, 8.709], [3.513, 3.464, 2.298], [12.577, 2.202, 7.062], [5.332, 1.649, 7.113], [0.655, 1.745, 3.572], [0.572, 12.414, 7.842], [11.653, 1.208, 11.769], [0.377, 3.255, 7.602], [5.206, 1.651, 1.85], [6.176, 13.832, 7.511], [4.051, 12.678, 7.789], [7.475, 10.576, 11.838], [13.268, 0.499, 9.989]], "Sb": [[6.967, 11.499, 2.407], [13.196, 14.296, 2.641], [1.777, 13.367, 4.231], [13.702, 6.508, 8.037], [13.222, 4.767, 13.611], [0.864, 8.538, 2.186], [7.491, 8.082, 13.02], [1.725, 5.035, 10.81], [1.163, 12.991, 12.525], [10.748, 3.76, 8.357], [0.433, 9.91, 6.799], [5.758, 2.804, 13.864], [3.447, 6.249, 7.045], [9.798, 10.356, 10.527], [3.509, 5.528, 14.154], [5.132, 7.31, 3.443], [13.829, 9.388, 12.852], [11.545, 7.616, 3.723], [10.054, 10.996, 14.287], [3.096, 2.801, 4.888], [3.821, 9.708, 12.535], [3.462, 13.849, 14.13], [3.422, 0.847, 8.856], [5.492, 4.334, 10.511], [10.284, 2.033, 1.54], [8.327, 13.958, 13.616], [8.581, 10.06, 4.369], [13.243, 12.213, 9.895], [10.738, 9.307, 7.016], [9.725, 6.443, 0.692], [6.876, 6.033, 8.692], [8.086, 0.166, 9.481], [12.929, 13.086, 6.221], [9.512, 0.389, 6.954], [7.77, 4.445, 3.742]], "Se": [[2.394, 11.647, 10.621], [12.891, 8.994, 8.589], [7.785, 6.202, 11.176], [10.563, 4.871, 13.255], [10.489, 13.526, 12.126], [7.205, 1.975, 3.168], [10.727, 6.835, 6.079], [12.169, 10.904, 1.361], [4.423, 13.396, 4.108], [9.491, 13.918, 1.553], [9.23, 8.406, 8.933], [7.361, 5.347, 1.306], [1.957, 3.669, 13.081], [3.814, 6.427, 11.625], [3.36, 3.739, 9.04], [8.263, 2.135, 13.416], [8.335, 9.539, 1.229], [13.103, 10.769, 5.007], [11.256, 12.318, 8.164], [5.158, 8.187, 14.292], [5.4, 4.869, 4.866], [3.159, 7.93, 5.018], [2.101, 10.82, 4.651], [5.068, 7.821, 8.342], [14.036, 7.376, 4.286], [10.937, 1.538, 4.088], [7.911, 11.276, 6.603], [13.143, 3.941, 11.05], [0.82, 0.89, 11.31], [7.309, 7.827, 4.82], [6.057, 10.559, 9.916], [4.785, 10.088, 2.646], [1.411, 1.095, 7.172], [0.882, 12.878, 1.845], [1.657, 2.196, 1.423], [1.748, 10.009, 14.056], [4.785, 0.893, 12.389], [4.992, 11.804, 13.625], [1.674, 7.359, 8.717], [10.679, 8.997, 12.63], [11.203, 5.314, 2.505], [12.71, 1.446, 0.616], [9.931, 2.242, 10.353], [1.212, 6.252, 0.972]]}}, "structure_relaxed_by_dft": {"cubic_cell_side_angstrom": 14.468, "positions_angstrom": {"As": [[12.52, 6.266, 10.369], [1.101, 4.552, 5.752], [11.905, 3.67, 5.081], [14.261, 6.871, 12.075], [4.867, 12.432, 10.216], [14.058, 4.027, 3.853], [13.008, 8.515, 0.829], [7.958, 13.465, 5.705], [8.65, 2.92, 6.851], [4.473, 10.811, 4.88], [7.03, 2.572, 8.699], [3.516, 3.567, 2.263], [12.589, 2.478, 7.177], [5.433, 1.577, 7.086], [0.638, 1.8, 3.588], [0.472, 12.516, 7.917], [11.585, 1.349, 11.811], [0.096, 3.772, 7.848], [5.168, 1.725, 1.868], [6.418, 13.877, 7.545], [4.356, 12.582, 7.787], [7.609, 10.684, 12.037], [13.099, 0.623, 9.932]], "Sb": [[6.67, 11.841, 2.46], [13.239, 14.314, 2.554], [1.597, 13.369, 4.309], [13.705, 6.372, 7.902], [13.114, 4.905, 13.581], [0.849, 8.416, 2.259], [7.577, 8.19, 13.143], [1.802, 4.989, 10.787], [1.225, 13.019, 12.341], [10.62, 3.943, 8.381], [0.265, 9.936, 7.028], [5.814, 2.805, 13.912], [3.461, 6.316, 7.002], [10.015, 10.415, 10.749], [3.328, 5.374, 14.401], [5.301, 7.228, 3.37], [13.917, 9.393, 12.949], [11.453, 7.547, 3.871], [10.243, 10.928, 14.426], [2.781, 2.499, 5.16], [3.838, 9.7, 12.579], [3.504, 13.933, 13.975], [3.503, 0.637, 8.73], [5.488, 4.508, 10.505], [10.335, 2.05, 1.689], [8.382, 14.062, 13.783], [8.576, 10.286, 4.08], [12.974, 12.386, 9.764], [10.814, 9.516, 7.196], [9.678, 6.509, 0.72], [6.872, 6.231, 8.629], [8.168, 0.301, 9.615], [13.441, 13.201, 5.813], [9.799, 0.396, 7.237], [7.913, 4.407, 3.784]], "Se": [[2.529, 11.646, 10.518], [12.858, 9.221, 8.841], [7.673, 6.392, 11.146], [10.486, 5.025, 13.234], [10.491, 13.697, 12.206], [7.142, 1.949, 3.239], [10.71, 6.841, 6.227], [12.233, 10.682, 1.585], [4.983, 13.084, 4.233], [9.577, 13.97, 1.662], [9.34, 8.537, 9.135], [7.386, 5.27, 1.342], [2.019, 3.571, 13.077], [3.835, 6.428, 11.562], [3.371, 3.654, 9.081], [8.335, 2.168, 13.563], [8.287, 9.704, 1.129], [13.066, 10.704, 5.119], [10.876, 12.258, 8.251], [5.253, 8.188, 14.262], [5.65, 5.009, 4.902], [3.163, 7.816, 4.839], [2.052, 10.874, 4.764], [5.077, 8.013, 8.168], [14.006, 7.388, 4.375], [11.073, 1.559, 4.192], [8.028, 11.219, 6.539], [13.095, 3.985, 11.087], [0.745, 0.814, 11.09], [7.491, 7.991, 4.634], [6.25, 10.463, 10.06], [4.753, 10.041, 2.567], [1.637, 0.925, 6.948], [0.817, 12.959, 1.781], [1.692, 2.22, 1.47], [1.802, 9.971, 14.161], [4.92, 0.916, 12.313], [4.98, 11.817, 13.684], [1.626, 7.289, 8.658], [10.854, 8.906, 12.841], [11.208, 5.298, 2.493], [12.733, 1.525, 0.642], [9.826, 2.481, 10.477], [1.04, 6.081, 1.116]]}}, "run_times": ["melt and quench on a learned NEP in LAMMPS, and an anneal on PET-MAD-S 1.6, 6 runs (98 to 102 atoms): 1,102 to 1,167 s each on 4 vCPUs (AMD EPYC).", "r²SCAN+rVV10 relaxation in VASP, 6 runs (98 to 102 atoms): 431 to 1,060 s each on 16 vCPUs (AMD EPYC, Intel Xeon).", "r²SCAN response to a field in VASP, 3 runs (98 to 102 atoms): 1,779 to 3,128 s each on 16 vCPUs (AMD EPYC).", "r²SCAN+rVV10 force constants in VASP, 3 runs (98 to 102 atoms): 443 to 846 s each on 16 vCPUs (AMD EPYC).", "r²SCAN+rVV10 elastic constants in VASP, 6 runs (98 to 102 atoms): 630 to 1,368 s each on 16 vCPUs (AMD EPYC).", "HSE06 levels in VASP, 4 runs (98 to 102 atoms): 158 to 191 s each on 16 vCPUs (AMD EPYC, Intel Xeon).", "r²SCAN optical spectrum in VASP, 4 runs (98 to 102 atoms): 406 to 783 s each on 16 vCPUs (AMD EPYC).", "r²SCAN response to a field in VASP, with no result: 90 s on 16 vCPUs (Intel Xeon)."]}